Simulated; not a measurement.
{"formula": "BeGa2I4", "space_group": "Cm", "property": "orbital make-up of the electronic states", "method": {"name": "r²SCAN+rVV10, with Löwdin's projections of the states", "program": "our DFT code", "known_error": "In our tests on 61 crystals, our DFT code and VASP agreed within 0.05 eV on a centre and 1 point on a share nine times in ten, but another choice of orbitals often changes a share by 10 to 60% of itself, and typically moves a centre by 0.1 eV, or by 0.3 for an early metal's d and 0.7 for a metal's p."}, "notes": ["Our DFT code projects the states on free atoms' orbitals, made orthogonal by Löwdin's method, and our own script averages over energy, so counts and shares are approximate.", "A shell's centre is the mean energy of the middle 80% of its filled states, over all its element's atoms, and its marks are the means around their 10% and 90% points. Its count includes its share of the bonds, so a formally empty shell has one too.", "Energies are from the valence-band top, and states are counted down to −17 eV. A shell may have gaps between its marks, so its centre is a mean and needn't be a level. Weight in a distant band can pull a mark far out, and the centre too.", "The shares of the highest filled and the lowest empty state are means over any states that are degenerate with them. Those within 0.3 eV can differ, since a flatter band nearby can outweigh that state.", "The rest of the states lies in shells that aren't named, such as most elements' outer s, or in no orbital, as between the atoms.", "These states are calculated without spin–orbit coupling, which would split I 5p.", "The remaining notes are on the crystal's structure and ground state.", "The gap of a halide in r²SCAN+rVV10 is typically 25 to 35% too narrow, by our tests."], "caution": "The crystal's structure or ground state is in some doubt; see the notes after the results.", "structure": {"cell": {"a": 9.223, "b": 8.288, "c": 6.713, "beta": 110.69}, "sites": [["Be", "2a", 0, 0, 0], ["Ga", "4b", 0.1426, 0.2834, 0.4412], ["I", "2a", 0.2697, 0, 0.2522], ["I", "2a", 0.8518, 0, 0.2372], ["I", "4b", 0.4582, 0.2507, 0.811]], "relaxed_in": "r²SCAN+rVV10", "starting_structure": "a calculated one from the Alexandria database"}, "values": {"filled_shells": {"Ga 4s": {"electrons_per_atom": 1.9, "centre_eV": -3.57, "lower_mark_eV": -5.5, "upper_mark_eV": -0.4}, "Ga 4p": {"electrons_per_atom": 1.1, "centre_eV": null, "lower_mark_eV": null, "upper_mark_eV": -0.9}, "I 5p": {"electrons_per_atom": 5.1, "centre_eV": -2.03, "lower_mark_eV": -4.3, "upper_mark_eV": -0.6}}, "shares_within_0.3_eV_of_the_valence_band_top_percent": {"I 5p": 64, "Ga 4s": 31, "Ga 4p": 3, "the rest": 2}, "shares_within_0.3_eV_of_the_conduction_band_bottom_percent": {"Ga 4p": 68, "I 5p": 12, "Ga 4s": 4, "the rest": 16}, "shares_of_the_highest_filled_state_percent": {"I 5p": 60, "Ga 4s": 36, "Ga 4p": 3, "the rest": 1}, "shares_of_the_lowest_empty_state_percent": {"Ga 4p": 68, "I 5p": 11, "Ga 4s": 3, "the rest": 18}}, "ground_state": {"method": "r²SCAN+rVV10", "program": "our DFT code", "energy_above_hull_meV_per_atom": 102, "magnetic_order": "none"}, "notes_on_the_results": {"notes": ["Part of Ga 4p lies far down, among the s bands, which pull its lower mark down to −12.0 eV, and can pull its centre too, which comes out at −3.42 eV, so neither is given as a value.", "The remaining notes are on the crystal's structure and ground state.", "The crystal's relaxation moved far from the starting structure."]}, "run_times": {"this_property": ["Our DFT code, r²SCAN+rVV10 single point with density of states (7 atoms, 100 k-points, 900-point k-mesh for the density of states): 39 s on 16 vCPUs (Intel Xeon)."]}}